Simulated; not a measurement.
{"subject": "A step of wet etching: the B–N bond of B(NH₂)(OH)–NHB(NH₂)₂, attacked in water by water, with 3 further water molecules", "context": "The cluster is a free molecule that stands for one site of boron nitride, with no lattice to hold it. The etchant is met in rinses and every aqueous bath. Clusters and etchants are crossed systematically, so this needn't be a workable etch, and one step's rate isn't a film's etch rate.", "cluster_smiles": "NB(N)[NH:2][B:1](N)O", "etchant_smiles": "[OH2:3]", "numbered_atoms": "1 is the centre, 2 leaves it, and 3 or an atom like it attacks. Protons on N, O, S and halogens are free to move, so the names are of the starting forms.", "total_charge": 0, "method": {"search": "A learned potential (OrbMol-v2), with a correction for the solvent that we fitted to DFT, searched at random for the complexes, intermediates and saddles, with protons passing directly or by way of the other molecules. It kept only paths on which the named etchant breaks the named bond, though a water may bind the centre too, and which leave the cluster's other bonds whole. So an attack by another of the molecules, on another bond or on a capping group may be faster. Most of that search ran on a quicker network that we taught to copy the potential, which then refined the lowest. All structures are closed shells, so no path by way of radicals, or of the solid's own electrons and holes, was searched.", "structures_and_vibrations": "B3LYP-D4 in PySCF, in a C-PCM continuum of water with SMD's radii (but at least 2 Å for metals), then converged the lowest candidates, followed each saddle downhill to both its ends by relaxations in short steps, and gave the vibrations, by differences of its forces. Its basis is def2-SVP on H to F, and def2-TZVP on heavier atoms without the main groups' f functions, with diffuse functions on N, chalcogens and halogens. Every structure, vibration and energy here is from DFT or beyond. ", "energies": "Final energies are single points by PySCF, in the def2-TZVPD basis with density fitting, in SMD's continuum of water at 25 °C, with SMD18's radii for Br and I and at least 2 Å for each metal. Elements past Kr have def2's scalar-relativistic core potentials, and there is no other relativity, no spin–orbit coupling and no counterpoise correction. The second continuum is C-PCM, with 1.2 times the van der Waals radii (1.32 Å for H, and at least 2.4 Å for metals) and no surface tensions. The values in a vacuum are on the same structures. There most ions with two or more negative charges don't bind their last electrons, which only the basis holds in. CCSD(T) is a composite estimate of its basis limit in a vacuum, with ωB97M-V's solvation energy added: Hartree–Fock in quadruple zeta, MP2's correlation extrapolated from triple and quadruple zeta (both by PySCF), and Psi4's DLPNO-CCSD(T) less its local MP2 in triple zeta, with its normal cut-offs, but for a tight one on pairs and looser ones on triples. The bases are jun-cc-pV(n+d)Z for H, B to F and Al to Cl, cc-pwCVnZ for the d block, and aug-cc-pwCVnZ less its highest diffuse shell for the heavier p block, with core potentials from Cu on. The d block's outer cores and the heavier p block's d shells are correlated, and other cores are frozen. On 14 small reactions of ours, the local approximation was 0.014 eV (0.6% of their mean size) from canonical CCSD(T) on average, and at most 0.04 eV (3%), and bound every complex a little too weakly.", "charges_and_bond_orders": "Charges, Wiberg's bond orders (both in intrinsic atomic orbitals) and frontier levels are ωB97M-V's in SMD. Atoms are numbered by their lines in that point's own structure, and angles are in degrees.", "free_energies": "A free energy adds to each method's energy the zero-point and thermal terms of a rigid rotor and harmonic oscillator, with Grimme's free-rotor entropy for soft modes, at 1 mol/L. Each state is the lowest arrangement that was found for it, with no symmetry number or entropy of conformers, so values are for one bond. Changes of conformer and of hydrogen bonds, the moves of protons away from an intermediate's centre or within the reactants' and products' complexes, and a metal's uptake of water are all taken to be fast.", "barriers_and_rates": "The barrier is the largest rise in free energy along the path, from the separate reactants, their complex, or any intermediate that is reached before that rise's top. B3LYP-D4, with estimated thermal terms, judges which minima off the path are so reached. But where such a minimum seemed deep enough to raise the barrier, and its way in lay within about 30 kJ/mol of that top, ωB97M-V at 25 °C settles it for all methods. Every method's barrier is along the path that is lowest by ωB97M-V, which needn't be its own lowest. Rates are Eyring's, with no tunnelling or recrossing. The continuum is that of pure water at 25 °C at every temperature, which is a rough stand-in for a hot or concentrated bath, and its own entropy is counted in the energy. Bringing molecules together costs a gas's entropy here, so a barrier from the separate reactants probably grows too fast with temperature, by roughly 15 kJ/mol in 100 K, and these rates give no reliable activation energy."}, "known_errors": "These calculations missed their check against measurements, in every method. On 31 measured rates of molecules in water, ωB97M-V's barriers are 13 kJ/mol (17%) off on average, which is over a hundredfold in rate. It orders 49 of 53 clearly different pairs of molecules' rates rightly, but its differences are about as far off as the measured ones are large. Against 19 etch rates of Si, Ge and their compounds, each taken as one site's barrier, it's 27 kJ/mol (30%) off, and orders only 16 of 21 clear pairs rightly, so it doesn't predict selectivities. Its 22 activation energies are 30 kJ/mol (51%) too low on average. No molecule tested an oxidation, fluoride's attack on Si, or any bond of Si or Ge but Si–O, and nothing tested HfO₂, ZrO₂, a low-k film or any III–V compound but AlN. In our own tests, three new searches in place of the one, with an earlier and less thorough way of following them up, moved 102 barriers by 4 kJ/mol (6%) on average, 13 of them by over 10, and by at most 26. Converging and vibrating the structures again in a triple-zeta basis on every atom moved 21 smaller cases' barriers by 1.2 kJ/mol (1.4%) on average, and by at most 4. The forces leave out the grid's response. Adding it, on a finer grid, moved 34 structures' free energies by 0.3 kJ/mol on average (0.4% of a typical barrier), and by at most 3.", "separate_reactants": {"about": "The zero of every level is the cluster alone at 1 mol/L, and the etchant together with its waters at 13.8 mol/L, which is pure water's 55.3 shared among such clusters, each in the continuum.", "cluster": {"centre": "B5", "centre's_charge": 0.83, "centre's_neighbours": [{"atoms": "B5–N4", "group": "NH(B), which leaves", "length_ang": 1.435, "bond_order": 1.01, "charge": -0.87, "hydrogen_bonds_accepted": 0}, {"atoms": "B5–N6", "group": "NH₂", "length_ang": 1.424, "bond_order": 1.11, "charge": -0.86, "hydrogen_bonds_accepted": 0, "angle_from_the_leaving_atom": 121}, {"atoms": "B5–O7", "group": "OH", "length_ang": 1.396, "bond_order": 0.96, "charge": -0.75, "hydrogen_bonds_accepted": 0, "angle_from_the_leaving_atom": 118}], "highest_filled_eV": -9.038, "lowest_empty_eV": 0.592}, "etchant_with_its_waters": {"molecules": "4 H₂O", "highest_filled_eV": -11.552}}, "mechanism": "associative: the centre takes a new group, and the bond breaks afterwards", "lowest_path_found": [{"point": "the reactants' complex", "molecules": "B₂H₈N₄O + 4 H₂O", "free_energy_at_25_C_kJ_per_mol": {"ωB97M-V": 16.3, "PBE0-D3(BJ)": 11.1, "r²SCAN-D4": 8.6, "LC-ωPBE-D3(BJ)": 18.5, "CCSD(T)": 21.0, "ωB97M-V in C-PCM": 21.5}, "energy_without_thermal_terms_by_ωB97M-V_kJ_per_mol": -43.2, "centre": "B5", "centre's_charge": 0.81, "centre's_neighbours": [{"atoms": "B5–N4", "group": "NH(B), which leaves", "length_ang": 1.437, "bond_order": 1.0, "charge": -0.84, "hydrogen_bonds_accepted": 0}, {"atoms": "B5–N6", "group": "NH₂", "length_ang": 1.419, "bond_order": 1.14, "charge": -0.85, "hydrogen_bonds_accepted": 0, "angle_from_the_leaving_atom": 122}, {"atoms": "B5–O7", "group": "OH", "length_ang": 1.4, "bond_order": 0.94, "charge": -0.72, "hydrogen_bonds_accepted": 1, "angle_from_the_leaving_atom": 118}]}, {"point": "saddle 1", "what": "Between the two ends of its descents, B5–O10 forms.", "unstable_mode_per_cm": "221i", "that_mode_mostly_changes": ["B5–O10"], "free_energy_at_25_C_kJ_per_mol": {"ωB97M-V": 77.3, "PBE0-D3(BJ)": 73.4, "r²SCAN-D4": 69.2, "LC-ωPBE-D3(BJ)": 78.3, "CCSD(T)": 83.6, "ωB97M-V in C-PCM": 77.6}, "energy_without_thermal_terms_by_ωB97M-V_kJ_per_mol": 21.2, "note": "By ωB97M-V, with the thermal terms, it lies under a neighbouring minimum, and so is no barrier from that side.", "centre": "B5", "centre's_charge": 0.81, "centre's_neighbours": [{"atoms": "B5–N4", "group": "NH(B), which leaves", "length_ang": 1.461, "bond_order": 0.95, "charge": -0.85, "hydrogen_bonds_accepted": 0}, {"atoms": "B5–N6", "group": "NH₂", "length_ang": 1.504, "bond_order": 0.89, "charge": -0.84, "hydrogen_bonds_accepted": 1, "angle_from_the_leaving_atom": 115}, {"atoms": "B5–O7", "group": "OH", "length_ang": 1.421, "bond_order": 0.92, "charge": -0.76, "hydrogen_bonds_accepted": 0, "angle_from_the_leaving_atom": 116}, {"atoms": "B5–O10", "group": "OH₂", "length_ang": 1.939, "bond_order": 0.32, "charge": -0.7, "hydrogen_bonds_accepted": 0, "angle_from_the_leaving_atom": 106}]}, {"point": "intermediate 1", "what": "an adduct", "molecules": "B₂H₁₀N₄O₂ + 3 H₂O", "free_energy_at_25_C_kJ_per_mol": {"ωB97M-V": 77.7, "PBE0-D3(BJ)": 71.1, "r²SCAN-D4": 67.4, "LC-ωPBE-D3(BJ)": 75.2, "CCSD(T)": 83.1, "ωB97M-V in C-PCM": 79.3}, "energy_without_thermal_terms_by_ωB97M-V_kJ_per_mol": 18.4, "centre": "B5", "centre's_charge": 0.8, "centre's_neighbours": [{"atoms": "B5–N4", "group": "NH(B), which leaves", "length_ang": 1.492, "bond_order": 0.88, "charge": -0.86, "hydrogen_bonds_accepted": 0}, {"atoms": "B5–N6", "group": "NH₂", "length_ang": 1.526, "bond_order": 0.85, "charge": -0.84, "hydrogen_bonds_accepted": 1, "angle_from_the_leaving_atom": 112}, {"atoms": "B5–O7", "group": "OH", "length_ang": 1.453, "bond_order": 0.85, "charge": -0.79, "hydrogen_bonds_accepted": 0, "angle_from_the_leaving_atom": 112}, {"atoms": "B5–O11", "group": "OH₂", "length_ang": 1.669, "bond_order": 0.5, "charge": -0.64, "hydrogen_bonds_accepted": 0, "angle_from_the_leaving_atom": 110}]}, {"point": "saddle 2", "what": "Between the two ends of its descents, H20 moves from O8 to O10, H25 moves from O10 to N6 and H26 moves from O11 to O8.", "unstable_mode_per_cm": "1005i", "that_mode_mostly_changes": ["O10–H25", "N6–H25"], "free_energy_at_25_C_kJ_per_mol": {"ωB97M-V": 85.9, "PBE0-D3(BJ)": 72.2, "r²SCAN-D4": 65.2, "LC-ωPBE-D3(BJ)": 77.9, "CCSD(T)": 94.1, "ωB97M-V in C-PCM": 90.5}, "energy_without_thermal_terms_by_ωB97M-V_kJ_per_mol": 33.8, "centre": "B5", "centre's_charge": 0.81, "centre's_neighbours": [{"atoms": "B5–N4", "group": "NH(B), which leaves", "length_ang": 1.49, "bond_order": 0.88, "charge": -0.87, "hydrogen_bonds_accepted": 0}, {"atoms": "B5–N6", "group": "NH₃", "length_ang": 1.555, "bond_order": 0.76, "charge": -0.75, "hydrogen_bonds_accepted": 0, "angle_from_the_leaving_atom": 111}, {"atoms": "B5–O7", "group": "OH", "length_ang": 1.445, "bond_order": 0.87, "charge": -0.78, "hydrogen_bonds_accepted": 0, "angle_from_the_leaving_atom": 113}, {"atoms": "B5–O11", "group": "OH₂", "length_ang": 1.625, "bond_order": 0.54, "charge": -0.64, "hydrogen_bonds_accepted": 0, "angle_from_the_leaving_atom": 111}], "other_changing_bonds": [{"atoms": "N6–H25", "length_ang": 1.269, "bond_order": 0.46}, {"atoms": "O8–H20", "length_ang": 1.022, "bond_order": 0.67}, {"atoms": "O10–H25", "length_ang": 1.248, "bond_order": 0.4}]}, {"point": "intermediate 2", "what": "an adduct", "molecules": "B₂H₁₀N₄O₂ + 3 H₂O", "free_energy_at_25_C_kJ_per_mol": {"ωB97M-V": 8.4, "PBE0-D3(BJ)": 5.4, "r²SCAN-D4": 4.6, "LC-ωPBE-D3(BJ)": 3.9, "CCSD(T)": 10.6, "ωB97M-V in C-PCM": 14.0}, "energy_without_thermal_terms_by_ωB97M-V_kJ_per_mol": -53.3, "centre": "B5", "centre's_charge": 0.83, "centre's_neighbours": [{"atoms": "B5–N4", "group": "NH(B), which leaves", "length_ang": 1.501, "bond_order": 0.85, "charge": -0.88, "hydrogen_bonds_accepted": 0}, {"atoms": "B5–N6", "group": "NH₃", "length_ang": 1.641, "bond_order": 0.59, "charge": -0.67, "hydrogen_bonds_accepted": 0, "angle_from_the_leaving_atom": 110}, {"atoms": "B5–O7", "group": "OH", "length_ang": 1.463, "bond_order": 0.83, "charge": -0.81, "hydrogen_bonds_accepted": 0, "angle_from_the_leaving_atom": 116}, {"atoms": "B5–O10", "group": "OH", "length_ang": 1.476, "bond_order": 0.8, "charge": -0.76, "hydrogen_bonds_accepted": 1, "angle_from_the_leaving_atom": 108}]}, {"point": "saddle 3", "what": "Between the two ends of its descents, H25 moves from O10 to N4.", "unstable_mode_per_cm": "979i", "that_mode_mostly_changes": ["O10–H25", "N4–H25"], "free_energy_at_25_C_kJ_per_mol": {"ωB97M-V": 33.2, "PBE0-D3(BJ)": 22.3, "r²SCAN-D4": 17.0, "LC-ωPBE-D3(BJ)": 21.2, "CCSD(T)": 37.8, "ωB97M-V in C-PCM": 42.8}, "energy_without_thermal_terms_by_ωB97M-V_kJ_per_mol": -11.5, "note": "By ωB97M-V, with the thermal terms, it lies under a neighbouring minimum, and so is no barrier from that side.", "centre": "B5", "centre's_charge": 0.85, "centre's_neighbours": [{"atoms": "B5–N4", "group": "NH₂(B), which leaves", "length_ang": 1.568, "bond_order": 0.7, "charge": -0.81, "hydrogen_bonds_accepted": 0}, {"atoms": "B5–N6", "group": "NH₃", "length_ang": 1.612, "bond_order": 0.64, "charge": -0.66, "hydrogen_bonds_accepted": 0, "angle_from_the_leaving_atom": 106}, {"atoms": "B5–O7", "group": "OH", "length_ang": 1.452, "bond_order": 0.84, "charge": -0.8, "hydrogen_bonds_accepted": 0, "angle_from_the_leaving_atom": 111}, {"atoms": "B5–O11", "group": "OH", "length_ang": 1.45, "bond_order": 0.86, "charge": -0.8, "hydrogen_bonds_accepted": 0, "angle_from_the_leaving_atom": 114}], "other_changing_bonds": [{"atoms": "N4–H25", "length_ang": 1.253, "bond_order": 0.44}, {"atoms": "O10–H25", "length_ang": 1.269, "bond_order": 0.39}]}, {"point": "intermediate 3", "what": "an adduct", "molecules": "B₂H₁₁N₄O₂⁺ + OH⁻ + 2 H₂O", "free_energy_at_25_C_kJ_per_mol": {"ωB97M-V": 33.2, "PBE0-D3(BJ)": 24.6, "r²SCAN-D4": 19.9, "LC-ωPBE-D3(BJ)": 23.8, "CCSD(T)": 39.6, "ωB97M-V in C-PCM": 45.0}, "energy_without_thermal_terms_by_ωB97M-V_kJ_per_mol": -27.8, "centre": "B5", "centre's_charge": 0.86, "centre's_neighbours": [{"atoms": "B5–N4", "group": "NH₂(B), which leaves", "length_ang": 1.62, "bond_order": 0.62, "charge": -0.72, "hydrogen_bonds_accepted": 0}, {"atoms": "B5–N6", "group": "NH₃", "length_ang": 1.605, "bond_order": 0.64, "charge": -0.7, "hydrogen_bonds_accepted": 0, "angle_from_the_leaving_atom": 106}, {"atoms": "B5–O7", "group": "OH", "length_ang": 1.428, "bond_order": 0.91, "charge": -0.81, "hydrogen_bonds_accepted": 0, "angle_from_the_leaving_atom": 111}, {"atoms": "B5–O11", "group": "OH", "length_ang": 1.441, "bond_order": 0.87, "charge": -0.79, "hydrogen_bonds_accepted": 0, "angle_from_the_leaving_atom": 106}]}, {"point": "saddle 4", "what": "Between the two ends of its descents, H24 moves from N6 to O10.", "unstable_mode_per_cm": "952i", "that_mode_mostly_changes": ["N6–H24", "O10–H24"], "free_energy_at_25_C_kJ_per_mol": {"ωB97M-V": 34.2, "PBE0-D3(BJ)": 22.9, "r²SCAN-D4": 18.5, "LC-ωPBE-D3(BJ)": 24.4, "CCSD(T)": 40.4, "ωB97M-V in C-PCM": 43.7}, "energy_without_thermal_terms_by_ωB97M-V_kJ_per_mol": -16.0, "centre": "B5", "centre's_charge": 0.85, "centre's_neighbours": [{"atoms": "B5–N4", "group": "NH₂(B), which leaves", "length_ang": 1.666, "bond_order": 0.56, "charge": -0.73, "hydrogen_bonds_accepted": 0}, {"atoms": "B5–N6", "group": "NH₂", "length_ang": 1.55, "bond_order": 0.75, "charge": -0.78, "hydrogen_bonds_accepted": 1, "angle_from_the_leaving_atom": 105}, {"atoms": "B5–O7", "group": "OH", "length_ang": 1.441, "bond_order": 0.87, "charge": -0.82, "hydrogen_bonds_accepted": 0, "angle_from_the_leaving_atom": 107}, {"atoms": "B5–O11", "group": "OH", "length_ang": 1.446, "bond_order": 0.86, "charge": -0.79, "hydrogen_bonds_accepted": 0, "angle_from_the_leaving_atom": 109}], "other_changing_bonds": [{"atoms": "N6–H24", "length_ang": 1.321, "bond_order": 0.41}, {"atoms": "O10–H24", "length_ang": 1.196, "bond_order": 0.45}]}, {"point": "intermediate 4", "what": "an adduct", "molecules": "B₂H₁₀N₄O₂ + 3 H₂O", "free_energy_at_25_C_kJ_per_mol": {"ωB97M-V": 26.7, "PBE0-D3(BJ)": 24.3, "r²SCAN-D4": 20.4, "LC-ωPBE-D3(BJ)": 21.6, "CCSD(T)": 31.4, "ωB97M-V in C-PCM": 37.6}, "energy_without_thermal_terms_by_ωB97M-V_kJ_per_mol": -30.4, "centre": "B5", "centre's_charge": 0.83, "centre's_neighbours": [{"atoms": "B5–N4", "group": "NH₂(B), which leaves", "length_ang": 1.671, "bond_order": 0.55, "charge": -0.72, "hydrogen_bonds_accepted": 0}, {"atoms": "B5–N6", "group": "NH₂", "length_ang": 1.528, "bond_order": 0.84, "charge": -0.85, "hydrogen_bonds_accepted": 1, "angle_from_the_leaving_atom": 105}, {"atoms": "B5–O7", "group": "OH", "length_ang": 1.453, "bond_order": 0.85, "charge": -0.8, "hydrogen_bonds_accepted": 0, "angle_from_the_leaving_atom": 108}, {"atoms": "B5–O8", "group": "OH", "length_ang": 1.455, "bond_order": 0.82, "charge": -0.77, "hydrogen_bonds_accepted": 1, "angle_from_the_leaving_atom": 108}]}, {"point": "saddle 5", "what": "Between the two ends of its descents, B5–N4 breaks.", "unstable_mode_per_cm": "283i", "that_mode_mostly_changes": ["N4–B5"], "free_energy_at_25_C_kJ_per_mol": {"ωB97M-V": 40.6, "PBE0-D3(BJ)": 38.4, "r²SCAN-D4": 32.6, "LC-ωPBE-D3(BJ)": 41.1, "CCSD(T)": 48.1, "ωB97M-V in C-PCM": 51.4}, "energy_without_thermal_terms_by_ωB97M-V_kJ_per_mol": -19.0, "centre": "B5", "centre's_charge": 0.86, "centre's_neighbours": [{"atoms": "B5–N4", "group": "NH₂(B), which leaves", "length_ang": 2.105, "bond_order": 0.26, "charge": -0.78, "hydrogen_bonds_accepted": 0}, {"atoms": "B5–N6", "group": "NH₂", "length_ang": 1.482, "bond_order": 0.92, "charge": -0.85, "hydrogen_bonds_accepted": 1, "angle_from_the_leaving_atom": 99}, {"atoms": "B5–O7", "group": "OH", "length_ang": 1.411, "bond_order": 0.94, "charge": -0.76, "hydrogen_bonds_accepted": 0, "angle_from_the_leaving_atom": 99}, {"atoms": "B5–O11", "group": "OH", "length_ang": 1.405, "bond_order": 0.93, "charge": -0.75, "hydrogen_bonds_accepted": 1, "angle_from_the_leaving_atom": 101}]}, {"point": "the products' complex", "molecules": "BH₆N₃ + BH₄NO₂ + 3 H₂O", "free_energy_at_25_C_kJ_per_mol": {"ωB97M-V": -6.2, "PBE0-D3(BJ)": -12.6, "r²SCAN-D4": -16.1, "LC-ωPBE-D3(BJ)": -5.5, "CCSD(T)": -1.2, "ωB97M-V in C-PCM": -2.2}, "energy_without_thermal_terms_by_ωB97M-V_kJ_per_mol": -66.0, "centre": "B5", "centre's_charge": 0.87, "centre's_neighbours": [{"atoms": "B5–N4", "group": "NH₂(B), which leaves", "length_ang": 4.363, "bond_order": 0, "charge": -0.84, "hydrogen_bonds_accepted": 1}, {"atoms": "B5–N6", "group": "NH₂", "length_ang": 1.436, "bond_order": 1.03, "charge": -0.86, "hydrogen_bonds_accepted": 1}, {"atoms": "B5–O7", "group": "OH", "length_ang": 1.38, "bond_order": 0.99, "charge": -0.74, "hydrogen_bonds_accepted": 1}, {"atoms": "B5–O8", "group": "OH", "length_ang": 1.373, "bond_order": 1.03, "charge": -0.76, "hydrogen_bonds_accepted": 0}]}], "barrier": {"at_25_C_kJ_per_mol": {"ωB97M-V": 85.9, "PBE0-D3(BJ)": 73.4, "r²SCAN-D4": 69.2, "LC-ωPBE-D3(BJ)": 78.3, "CCSD(T)": 94.1, "ωB97M-V in C-PCM": 90.5}, "range_over_the_methods_kJ_per_mol": 24.9, "that_range_as_percent_of_ωB97M-V's_barrier": 29, "by_ωB97M-V_it_runs": "from the separate reactants to saddle 2", "its_parts_by_ωB97M-V_kJ_per_mol": {"energy_in_a_vacuum": 27.7, "the_continuum": 6.0, "zero_point_energy": 1.6, "thermal_enthalpy": -6.4, "minus_T_times_entropy": 56.9}, "the_same_rise_by_the_structures'_B3LYP-D4_kJ_per_mol": 79.3}, "rates": [{"celsius": 25, "barrier_by_ωB97M-V_kJ_per_mol": 85.9, "log10_of_the_rate_per_second_in_pure_water": {"ωB97M-V": -2.3, "PBE0-D3(BJ)": -0.1, "r²SCAN-D4": 0.7, "LC-ωPBE-D3(BJ)": -0.9, "CCSD(T)": -3.7, "ωB97M-V in C-PCM": -3.1}}, {"celsius": 80, "barrier_by_ωB97M-V_kJ_per_mol": 96.7, "log10_of_the_rate_per_second_in_pure_water": {"ωB97M-V": -1.4, "PBE0-D3(BJ)": 0.6, "r²SCAN-D4": 1.2, "LC-ωPBE-D3(BJ)": -0.3, "CCSD(T)": -2.7, "ωB97M-V in C-PCM": -2.1}}, {"celsius": 160, "barrier_by_ωB97M-V_kJ_per_mol": 112.7, "log10_of_the_rate_per_second_in_pure_water": {"ωB97M-V": -0.6, "PBE0-D3(BJ)": 1.0, "r²SCAN-D4": 1.7, "LC-ωPBE-D3(BJ)": 0.3, "CCSD(T)": -1.6, "ωB97M-V in C-PCM": -1.2}}], "another_path": {"mechanism": "associative: the centre takes a new group, and the bond breaks afterwards", "points": ["the reactants' complex", {"point": "saddle 6", "what": "Between the two ends of its descents, B5–O11 forms and H19 moves from O9 to O7.", "unstable_mode_per_cm": "212i", "that_mode_mostly_changes": ["B5–O11"], "free_energy_at_25_C_kJ_per_mol": {"ωB97M-V": 90.6, "PBE0-D3(BJ)": 83.4, "r²SCAN-D4": 75.7, "LC-ωPBE-D3(BJ)": 88.5, "CCSD(T)": 100.3, "ωB97M-V in C-PCM": 92.5}, "energy_without_thermal_terms_by_ωB97M-V_kJ_per_mol": 38.8, "centre": "B5", "centre's_charge": 0.82, "centre's_neighbours": [{"atoms": "B5–N4", "group": "NH(B), which leaves", "length_ang": 1.444, "bond_order": 1.01, "charge": -0.86, "hydrogen_bonds_accepted": 0}, {"atoms": "B5–N6", "group": "NH₃", "length_ang": 1.573, "bond_order": 0.7, "charge": -0.66, "hydrogen_bonds_accepted": 0, "angle_from_the_leaving_atom": 114}, {"atoms": "B5–O7", "group": "OH", "length_ang": 1.374, "bond_order": 1.04, "charge": -0.77, "hydrogen_bonds_accepted": 0, "angle_from_the_leaving_atom": 121}, {"atoms": "B5–O11", "group": "OH₂", "length_ang": 1.963, "bond_order": 0.3, "charge": -0.69, "hydrogen_bonds_accepted": 0, "angle_from_the_leaving_atom": 104}], "other_changing_bonds": [{"atoms": "O9–H19", "length_ang": 1.57, "bond_order": 0.18}]}, {"point": "intermediate 5", "what": "an adduct", "molecules": "B₂H₁₁N₄O₂⁺ + OH⁻ + 2 H₂O", "free_energy_at_25_C_kJ_per_mol": {"ωB97M-V": 89.0, "PBE0-D3(BJ)": 73.6, "r²SCAN-D4": 69.0, "LC-ωPBE-D3(BJ)": 79.3, "CCSD(T)": 95.9, "ωB97M-V in C-PCM": 94.1}, "energy_without_thermal_terms_by_ωB97M-V_kJ_per_mol": 29.5, "centre": "B5", "centre's_charge": 0.84, "centre's_neighbours": [{"atoms": "B5–N4", "group": "NH(B), which leaves", "length_ang": 1.497, "bond_order": 0.88, "charge": -0.87, "hydrogen_bonds_accepted": 0}, {"atoms": "B5–N6", "group": "NH₃", "length_ang": 1.621, "bond_order": 0.62, "charge": -0.69, "hydrogen_bonds_accepted": 0, "angle_from_the_leaving_atom": 111}, {"atoms": "B5–O7", "group": "OH", "length_ang": 1.421, "bond_order": 0.93, "charge": -0.8, "hydrogen_bonds_accepted": 0, "angle_from_the_leaving_atom": 113}, {"atoms": "B5–O11", "group": "OH₂", "length_ang": 1.563, "bond_order": 0.61, "charge": -0.63, "hydrogen_bonds_accepted": 0, "angle_from_the_leaving_atom": 107}]}, {"point": "saddle 7", "what": "Between the two ends of its descents, H27 moves from O11 to N3.", "unstable_mode_per_cm": "448i", "that_mode_mostly_changes": ["N3–H27", "O11–H27"], "free_energy_at_25_C_kJ_per_mol": {"ωB97M-V": 89.4, "PBE0-D3(BJ)": 71.0, "r²SCAN-D4": 65.6, "LC-ωPBE-D3(BJ)": 77.4, "CCSD(T)": 96.4, "ωB97M-V in C-PCM": 93.0}, "energy_without_thermal_terms_by_ωB97M-V_kJ_per_mol": 34.6, "centre": "B5", "centre's_charge": 0.83, "centre's_neighbours": [{"atoms": "B5–N4", "group": "NH(B), which leaves", "length_ang": 1.507, "bond_order": 0.86, "charge": -0.86, "hydrogen_bonds_accepted": 0}, {"atoms": "B5–N6", "group": "NH₃", "length_ang": 1.624, "bond_order": 0.62, "charge": -0.69, "hydrogen_bonds_accepted": 0, "angle_from_the_leaving_atom": 111}, {"atoms": "B5–O7", "group": "OH", "length_ang": 1.428, "bond_order": 0.92, "charge": -0.81, "hydrogen_bonds_accepted": 0, "angle_from_the_leaving_atom": 112}, {"atoms": "B5–O11", "group": "OH₂", "length_ang": 1.535, "bond_order": 0.66, "charge": -0.66, "hydrogen_bonds_accepted": 0, "angle_from_the_leaving_atom": 107}], "other_changing_bonds": [{"atoms": "N3–H27", "length_ang": 1.429, "bond_order": 0.3}, {"atoms": "O11–H27", "length_ang": 1.113, "bond_order": 0.52}]}, "intermediate 2", "saddle 3", "intermediate 3", "saddle 4", "intermediate 4", "saddle 5", "the products' complex"], "barrier_at_25_C_kJ_per_mol": {"ωB97M-V": 90.6, "PBE0-D3(BJ)": 83.4, "r²SCAN-D4": 75.7, "LC-ωPBE-D3(BJ)": 88.5, "CCSD(T)": 100.3, "ωB97M-V in C-PCM": 94.1}}, "net_reaction": {"about": "That bond's reaction with the neutral reagent, between separate molecules in the continuum with no explicit water, each at 1 mol/L but for water, which is pure. Against eight measured equilibria, ωB97M-V's net reactions are 28 kJ/mol (109%) too favourable for the four in which HF replaces a borate's OH, and 6 (47%) off on average for the rest.", "smiles": "NB(N)NB(N)O + O >> NB(N)N + NB(O)O", "free_energy_at_25_C_kJ_per_mol": {"ωB97M-V": -40.1, "PBE0-D3(BJ)": -38.8, "r²SCAN-D4": -41.3, "LC-ωPBE-D3(BJ)": -40.6, "CCSD(T)": -36.8, "ωB97M-V in C-PCM": -43.1}, "energy_without_thermal_terms_by_ωB97M-V_kJ_per_mol": -17.8}, "other_saddles_or_held_points": {"about": "These are the structures' own B3LYP-D4 energies, with no thermal terms, above the reactants' complex. None is on the paths above.", "list": [{"between": ["intermediate 3", "an adduct"], "is_a_saddle": true, "energy_kJ_per_mol": 24.7, "changing_bonds_ang": ["O–H 1.22", "O–H 1.21"]}, {"between": ["the products' complex", "an adduct"], "is_a_saddle": true, "energy_kJ_per_mol": 28.3, "changing_bonds_ang": ["N–B 2.09"]}, {"between": ["the products' complex", "intermediate 3"], "is_a_saddle": true, "energy_kJ_per_mol": 40.8, "changing_bonds_ang": ["N–B 2.08", "O–H 1.50", "O–H 1.04"]}, {"between": ["intermediate 5", "intermediate 1"], "is_a_saddle": true, "energy_kJ_per_mol": 76.9, "changing_bonds_ang": ["N–H 1.29", "O–H 1.23"]}, {"between": ["the reactants' complex", "intermediate 2"], "is_a_saddle": true, "energy_kJ_per_mol": 77.3, "changing_bonds_ang": ["B–O 2.04", "O–H 1.06", "O–H 1.45", "O–H 1.52", "O–H 1.04"]}]}, "starts_in_the_search": 9268, "series": ["B–NHB(NH₂)₂, with NH₂ or OH on the centre, in which what changes is the number of OH groups on the centre", "B(NH₂)(OH)–NHB(NH₂)₂ with each etchant"], "structures_ang": {"the separate cluster": ["N -0.621 2.007 1.460", "B 0.115 0.943 0.843", "N 1.485 0.731 1.188", "N -0.560 0.101 -0.131", "B -0.110 -1.018 -0.909", "N -0.981 -1.689 -1.814", "O 1.213 -1.440 -0.762", "H -0.220 2.628 2.155", "H -1.597 2.195 1.262", "H 1.975 1.302 1.867", "H 2.040 -0.010 0.778", "H -1.534 0.349 -0.290", "H -0.694 -2.483 -2.375", "H -1.949 -1.419 -1.951", "H 1.436 -2.196 -1.322"], "the reactants' complex": ["N -1.700 -1.878 -0.513", "B -1.472 -0.492 -0.182", "N -1.807 -0.029 1.142", "N -0.823 0.356 -1.151", "B -0.345 1.710 -1.081", "N 0.153 2.381 -2.228", "O -0.360 2.346 0.165", "O 2.556 -0.603 -0.648", "O 1.862 1.034 1.468", "O 0.456 -1.075 2.596", "O 0.996 -2.718 0.356", "H -2.341 -2.434 0.047", "H -1.700 -2.171 -1.486", "H -1.800 0.969 1.329", "H -2.543 -0.510 1.653", "H -0.670 -0.089 -2.054", "H 0.523 3.325 -2.200", "H 0.152 1.967 -3.153", "H -0.109 3.280 0.121", "H 2.341 0.042 0.072", "H 2.080 -0.267 -1.423", "H 1.423 0.306 1.971", "H 1.114 1.551 1.107", "H -0.364 -0.699 2.190", "H 0.723 -1.756 1.938", "H 1.564 -2.029 -0.060", "H 0.090 -2.517 0.026"], "saddle 1": ["N -1.728 -2.364 0.671", "B -1.284 -1.424 -0.311", "N -1.031 -1.890 -1.667", "N -1.028 -0.057 0.052", "B -0.398 1.030 -0.694", "N -0.428 2.374 -0.019", "O -0.506 0.945 -2.108", "O 0.453 2.415 2.548", "O 1.765 -1.741 -1.762", "O 1.512 0.724 -0.557", "O 2.162 0.381 2.091", "H -1.953 -3.328 0.453", "H -1.865 -2.123 1.646", "H -1.104 -1.198 -2.409", "H -1.440 -2.778 -1.948", "H -1.144 0.144 1.042", "H 0.069 3.092 -0.550", "H -1.393 2.701 0.069", "H -0.152 1.733 -2.541", "H 0.105 2.407 1.590", "H 0.783 -1.925 -1.723", "H 2.168 -2.391 -1.168", "H 1.787 -0.454 2.411", "H 1.765 0.579 0.390", "H 1.677 -0.147 -0.998", "H -0.316 2.212 3.100", "H 1.526 1.083 2.392"], "intermediate 1": ["N -1.695 -2.193 -1.358", "B -1.546 -1.211 -0.327", "N -2.051 -1.523 1.010", "N -0.865 0.023 -0.574", "B -0.388 1.075 0.371", "N 0.111 2.321 -0.355", "O -1.311 1.276 1.475", "O 2.860 -0.119 -0.636", "O 0.322 -1.686 2.425", "O 1.927 1.797 -2.267", "O 0.998 0.556 1.143", "H -2.206 -3.060 -1.230", "H -1.309 -2.082 -2.289", "H -2.333 -0.724 1.574", "H -2.724 -2.283 1.091", "H -0.475 0.111 -1.509", "H 0.497 3.013 0.291", "H -0.670 2.784 -0.827", "H -1.013 1.993 2.050", "H 2.621 0.555 -1.330", "H 3.763 0.103 -0.360", "H -0.548 -1.782 1.933", "H 0.863 -2.437 2.138", "H 1.441 1.453 -3.032", "H 1.210 2.016 -1.564", "H 1.723 0.304 0.496", "H 0.799 -0.279 1.662"], "saddle 2": ["N -1.646 -2.283 -1.377", "B -1.493 -1.288 -0.360", "N -1.985 -1.582 0.986", "N -0.820 -0.053 -0.629", "B -0.343 1.000 0.311", "N 0.132 2.264 -0.462", "O -1.283 1.259 1.378", "O 2.865 -0.001 -0.696", "O 0.449 -1.733 2.299", "O 1.839 1.790 -2.250", "O 1.020 0.539 1.066", "H -2.140 -3.156 -1.228", "H -1.255 -2.189 -2.308", "H -2.281 -0.778 1.535", "H -2.643 -2.352 1.084", "H -0.434 0.022 -1.567", "H 0.538 2.961 0.169", "H -0.674 2.717 -0.901", "H -0.943 1.917 2.000", "H 2.539 0.682 -1.384", "H 3.753 0.287 -0.436", "H -0.466 -1.806 1.892", "H 0.301 -1.654 3.253", "H 1.382 1.395 -3.007", "H 0.972 2.028 -1.384", "H 1.770 0.311 0.420", "H 0.847 -0.299 1.598"], "intermediate 2": ["N 2.522 -1.003 -0.398", "B 1.737 0.174 -0.624", "N 1.833 0.840 -1.919", "N 0.806 0.652 0.349", "B 0.294 -0.044 1.577", "N -0.498 -1.415 1.148", "O 1.318 -0.551 2.491", "O -2.355 -0.506 -0.977", "O -0.525 -0.310 -3.125", "O -0.693 0.836 2.232", "O -2.691 1.666 0.627", "H 2.563 -1.457 0.508", "H 3.241 -1.311 -1.043", "H 1.554 1.817 -1.972", "H 2.660 0.675 -2.489", "H -3.217 -0.893 -1.189", "H 0.145 -2.088 0.721", "H -0.936 -1.884 1.947", "H 1.991 0.128 2.636", "H -1.158 -0.352 -2.376", "H 0.302 0.070 -2.738", "H -2.410 2.510 0.244", "H -1.962 1.409 1.256", "H 0.239 1.443 0.052", "H -0.976 0.479 3.085", "H -1.233 -1.213 0.451", "H -2.551 0.327 -0.475"], "saddle 3": ["N -1.026 -0.450 -2.416", "B -0.634 0.663 -1.629", "N -1.089 1.979 -1.903", "N 0.253 0.436 -0.449", "B 1.444 -0.574 -0.587", "N 2.366 -0.374 0.721", "O 0.970 -1.946 -0.625", "O 0.723 -0.959 3.051", "O -2.780 1.820 1.657", "O -1.251 -0.356 1.413", "O 2.333 -0.300 -1.699", "H -1.649 -0.373 -3.213", "H -0.699 -1.390 -2.225", "H -0.822 2.783 -1.345", "H -1.729 2.199 -2.658", "H 0.594 1.340 -0.109", "H 1.852 -0.592 1.599", "H 2.737 0.578 0.804", "H 0.283 -2.114 0.036", "H -0.087 -0.797 2.475", "H 1.880 -0.427 -2.544", "H -2.232 0.984 1.595", "H -3.059 1.866 2.583", "H 3.173 -1.004 0.674", "H -0.502 0.027 0.463", "H 0.711 -1.908 3.248", "H -1.759 -1.112 1.084"], "intermediate 3": ["N -2.262 -0.400 -0.688", "B -1.376 -1.476 -0.475", "N -1.618 -2.801 -0.888", "N -0.067 -1.169 0.238", "B 1.175 -0.627 -0.649", "N 0.684 0.748 -1.315", "O 2.326 -0.399 0.164", "O -0.863 0.697 2.367", "O 2.295 2.004 1.552", "O -0.083 2.454 0.656", "O 1.398 -1.629 -1.662", "H -2.111 0.530 -0.311", "H -3.154 -0.511 -1.159", "H -2.461 -3.078 -1.381", "H -0.943 -3.548 -0.772", "H 0.291 -2.018 0.688", "H 1.462 1.160 -1.839", "H -0.075 0.602 -1.987", "H 2.302 0.428 0.698", "H -1.826 0.605 2.341", "H 2.270 -1.518 -2.066", "H 1.357 2.267 1.243", "H 2.223 1.877 2.510", "H 0.355 1.478 -0.610", "H -0.253 -0.504 1.015", "H -0.647 1.463 1.728", "H -0.398 3.366 0.602"], "saddle 4": ["N -2.219 -0.702 -0.225", "B -1.144 -1.602 -0.359", "N -1.250 -2.889 -0.929", "N 0.226 -1.157 0.126", "B 1.230 -0.403 -0.971", "N 0.542 0.946 -1.300", "O 2.514 -0.239 -0.337", "O -2.288 1.877 1.479", "O 2.251 1.267 2.047", "O 0.221 2.378 0.744", "O 1.327 -1.222 -2.158", "H -2.176 0.168 0.306", "H -3.156 -0.945 -0.529", "H -2.119 -3.253 -1.304", "H -0.450 -3.491 -1.088", "H 0.759 -1.966 0.461", "H 1.123 1.464 -1.964", "H -0.364 0.819 -1.758", "H 2.468 0.265 0.502", "H -2.261 1.626 2.414", "H 1.871 -2.006 -2.000", "H 1.464 1.734 1.637", "H 1.884 0.731 2.765", "H 0.369 1.725 -0.247", "H 0.138 -0.534 0.936", "H -1.342 2.103 1.244", "H 0.380 3.304 0.508"], "intermediate 4": ["N -1.748 -1.121 2.138", "B -1.064 -0.072 1.490", "N -0.273 0.895 2.144", "N -1.188 0.028 -0.020", "B -0.084 -0.846 -0.920", "N -0.282 -0.352 -2.353", "O -0.400 -2.256 -0.767", "O 1.247 -0.562 -0.407", "O 2.045 -1.911 1.808", "O 0.008 2.326 -2.417", "O 1.477 2.248 -0.137", "H -2.332 -1.789 1.647", "H -1.689 -1.283 3.138", "H -0.138 1.311 -2.437", "H 0.309 1.550 1.628", "H -2.118 -0.274 -0.325", "H 0.421 -0.767 -2.969", "H -1.189 -0.628 -2.737", "H -0.141 -2.585 0.106", "H -0.082 0.860 3.139", "H 1.430 0.398 -0.333", "H 2.720 -2.529 1.492", "H 1.760 -1.414 0.998", "H 0.952 2.396 -0.967", "H -0.875 2.712 -2.320", "H 2.340 2.655 -0.305", "H -1.105 1.006 -0.313"], "saddle 5": ["N 1.018 -0.211 2.186", "B -0.069 -0.912 1.544", "N -1.167 -1.399 2.292", "N -0.081 -1.010 0.080", "B -0.968 0.606 -0.937", "N -0.987 0.048 -2.310", "O -2.203 0.651 -0.257", "O 1.284 -1.382 -2.967", "O 0.122 2.468 1.886", "O 2.538 0.683 -1.468", "O -0.009 1.613 -0.735", "H -0.630 -1.788 -0.284", "H 1.906 -0.136 1.696", "H -1.232 -1.316 3.301", "H -1.974 -1.838 1.863", "H 0.841 -1.035 -0.353", "H -0.850 0.772 -3.018", "H -0.734 2.562 2.331", "H -2.131 1.034 0.630", "H 0.416 -0.936 -2.719", "H -0.034 2.003 0.168", "H 0.424 1.547 2.103", "H 1.159 -0.340 3.185", "H -1.846 -0.453 -2.539", "H 2.243 -0.083 -2.005", "H 1.273 -2.230 -2.498", "H 1.690 1.083 -1.174"], "the products' complex": ["N 2.109 1.166 0.914", "B 2.265 0.364 -0.277", "N 2.128 1.009 -1.560", "N 2.346 -1.066 -0.182", "B -1.361 1.229 -0.358", "N -2.787 1.063 -0.359", "O -0.726 1.349 0.861", "O -0.714 1.199 -1.569", "O -1.023 -0.837 2.662", "O -0.193 -2.404 0.499", "O -2.577 -1.792 -0.827", "H 2.347 0.764 1.817", "H 2.353 2.154 0.874", "H -2.742 -0.841 -0.611", "H 2.351 1.999 -1.638", "H 2.630 -1.603 -0.998", "H -3.316 1.275 0.483", "H -3.310 1.268 -1.206", "H 0.267 1.323 0.849", "H 2.394 0.503 -2.402", "H 0.276 1.169 -1.546", "H -1.027 0.005 2.165", "H -0.708 -1.476 1.982", "H 0.565 -1.881 0.154", "H -0.972 -2.173 -0.057", "H -3.265 -2.280 -0.348", "H 2.690 -1.486 0.678"], "saddle 6": ["N 3.876 0.334 -1.484", "B 2.592 0.683 -0.951", "N 2.053 1.987 -1.179", "N 1.849 -0.309 -0.194", "B 0.517 -0.237 0.359", "N 0.179 -1.414 1.346", "O -0.059 0.978 0.643", "O -2.554 -1.513 2.159", "O -2.556 0.908 1.308", "O -3.004 0.192 -1.105", "O -0.613 -0.981 -1.062", "H 4.452 0.982 -2.010", "H 4.296 -0.581 -1.364", "H 1.190 2.290 -0.742", "H 2.572 2.722 -1.646", "H 2.294 -1.222 -0.146", "H -0.837 -1.491 1.585", "H 0.680 -1.276 2.232", "H -1.027 0.969 0.959", "H -2.654 -0.537 1.873", "H -3.135 -2.015 1.569", "H -2.994 1.647 1.752", "H -2.916 0.570 -0.154", "H 0.476 -2.324 0.978", "H -3.018 0.961 -1.693", "H -0.151 -0.789 -1.893", "H -1.509 -0.533 -1.138"], "intermediate 5": ["N -2.480 -0.105 3.323", "B -1.442 -0.014 2.353", "N -0.064 -0.421 2.710", "N -1.679 0.373 1.000", "B -0.794 0.130 -0.183", "N 0.277 1.331 -0.379", "O -1.522 -0.067 -1.388", "O -0.027 -0.072 -3.728", "O 2.301 -1.419 -1.031", "O 2.062 0.656 -2.406", "O 0.086 -1.114 0.164", "H -2.306 -0.310 4.301", "H -3.460 0.042 3.103", "H 0.059 -0.824 3.638", "H 0.652 0.294 2.571", "H -2.624 0.663 0.761", "H 0.806 1.509 0.480", "H -0.229 2.196 -0.591", "H -0.974 -0.097 -2.205", "H 0.129 -0.968 -4.060", "H 0.852 0.213 -3.294", "H 3.040 -1.334 -0.411", "H 2.314 -0.550 -1.627", "H 0.977 1.175 -1.152", "H 2.830 1.077 -2.817", "H 1.006 -1.242 -0.305", "H 0.212 -1.121 1.173"], "saddle 7": ["N -2.430 0.031 3.359", "B -1.460 -0.039 2.327", "N -0.105 -0.636 2.608", "N -1.681 0.365 0.986", "B -0.790 0.102 -0.201", "N 0.253 1.327 -0.415", "O -1.537 -0.095 -1.402", "O -0.025 -0.184 -3.743", "O 2.425 -1.304 -0.964", "O 2.021 0.694 -2.459", "O 0.084 -1.106 0.166", "H -2.233 -0.230 4.319", "H -3.380 0.354 3.208", "H -0.077 -1.276 3.403", "H 0.611 0.078 2.769", "H -2.576 0.793 0.763", "H 0.792 1.513 0.436", "H -0.270 2.184 -0.619", "H -0.989 -0.158 -2.216", "H 0.171 -1.091 -4.019", "H 0.839 0.164 -3.319", "H 3.135 -1.119 -0.332", "H 2.378 -0.477 -1.592", "H 0.943 1.182 -1.200", "H 2.738 1.190 -2.878", "H 1.003 -1.180 -0.259", "H 0.159 -1.081 1.276"]}, "run_times": ["search by a learned potential (OrbMol-v2) plus a model of solvation (27 atoms): 972 s on 32 vCPUs (AMD EPYC).", "convergence of saddles, with the descents to their ends, by B3LYP-D4 in C-PCM water, in PySCF, 12 runs (27 atoms): 233 to 936 s each on 8 vCPUs (AMD EPYC, Intel Xeon).", "relaxation of the lowest candidates by B3LYP-D4 in C-PCM water, in PySCF, 7 runs (27 atoms): 297 to 358 s each on 8 vCPUs (AMD EPYC, Intel Xeon).", "vibrations by B3LYP-D4 in C-PCM water, in PySCF, 14 runs (27 atoms): 451 to 1,122 s each on 16 vCPUs (AMD EPYC, Intel Xeon).", "def2-TZVPD single points in PySCF, in four functionals in SMD water, and in ωB97M-V also in C-PCM and a vacuum, 24 runs (3 to 27 atoms): 18 to 1,154 s each on 4 vCPUs (AMD EPYC, Intel Xeon).", "search by a learned potential (OrbMol-v2) plus a model of solvation, 2 runs (12 to 15 atoms): 162 to 287 s each on 16 vCPUs (AMD EPYC).", "relaxation of the lowest candidates by B3LYP-D4 in C-PCM water, in PySCF, 5 runs (3 to 15 atoms): 17 to 133 s each on 4 vCPUs (AMD EPYC, Intel Xeon).", "vibrations by B3LYP-D4 in C-PCM water, in PySCF, 5 runs (3 to 15 atoms): 7 to 301 s each on 4 vCPUs (AMD EPYC, Intel Xeon).", "search by a learned potential (OrbMol-v2) plus a model of solvation, 3 runs (3 to 10 atoms): 10 to 273 s each on 4 vCPUs (AMD EPYC)."]}